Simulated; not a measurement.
{"material": "Sr2Pt2Cd", "space_group": "Immm (71)", "method": "Plane-wave PAW DFT in our DFT code, on a perfect, fully ordered crystal, which may really be disordered, or stable only at another pressure or temperature. The main method, r²SCAN, relaxed it at 0 K within its space group, and searched its primitive cell for a lower electronic or magnetic state. Its Fermi surface is in r²SCAN, PBEsol, LAK (the meta-GGA of Lebeda, Aschebrock and Kümmel), HSE06 and r²SCAN with spin–orbit coupling, all from that structure and any moments, with no further search. Spin–orbit coupling is left out unless it's named. The interpolated bands were cut into sheets at a row of energies, for a thermal mean at 295 K, and Chambers's formula was summed over the electrons' semiclassical orbits on them, without magnetic breakdown. Except in any section on phonons, the scattering isn't calculated. Every state is assumed to have either the same mean free path λ or the same relaxation time, whose size then cancels from the weak-field Hall coefficient.", "definitions": "The Hall tensor R is that of E = (R B) × J, and is negative for electrons. Its mean is a third of its trace. The Hall density is 1/|eR|, from that mean, and counts the carriers only for a single round pocket. ρλ is the resistivity times an equal path, and its mean is that of the mean conductivity. The Hall mobility is the size of the mean R over the mean resistivity, so in an anisotropic metal it mixes directions. It's left out where the anisotropy is extreme, or puts it above the mobility for every choice of axes. The ballistic conductance is per area of the named plane. x lies along a, y in the plane of a and b, and z at right angles to both.", "tests": "Our tests, as shares of a Hall tensor's largest component (or of 0.5e-10 m³/C, if that is more), for assumed scattering: in the main method, finer meshes and sheets moved about 4,000 metals' tensors at 0 K by a median 0.3%, about one in 100 by over 10%, and the worst by 56%. Our own sum over the triangles stands in for the orbits where the usual sheets failed, where ρλ differs over tenfold between directions, or where the tensors at 0 and 295 K lie very far apart. In PBEsol, VASP with BoltzTraP2 repeated 131 cells of up to 8 atoms within a median 2.5% for equal paths and 5% for equal times, though a tenth were over about 20% off, and the worst 73%. The finer settings moved the mean transverse magnetoresistance at 100 T nm by a median 0.3% of itself and up to 20%, where it's over 0.001%. HSE06's k-mesh is twice as coarse as the others', and neither it nor the phonons' meshes were tested.", "lab_check": "Our Hall coefficients missed their lab check, which was fixed beforehand for equal paths. In 15 nonmagnetic compounds at room temperature, two of them silicides and none an aluminide, the main method's differed from the measured ones by a median 59%, with one sign wrong, and 5 of 14 elements' signs were wrong too. For equal times the compounds' differed by 57%, with no sign wrong. With the phonons' own scattering they differed by 39%, with no sign wrong, in the 14 that gave a value. Most of the measurements are of films or were read off figures, and three doubtful ones were left out. Other studies of three of our worst misses, which we looked for only afterwards, differ from those used by up to tenfold and lie nearer to ours, so these figures may overstate our errors up to twofold.", "doubts": ["Some of these results are doubtful; see the notes after them."], "with_the_phonons'_scattering": "Its phonons weren't calculated, so its stability is unchecked too.", "Hall_coefficient_at_295_K_for_assumed_scattering_1e-10_m3_C": {"r²SCAN": {"equal_mean_free_paths": {"field along a": -0.293, "field along b": -1.55, "field along c": -0.844, "mean": -0.896}, "equal_relaxation_times": {"field along a": 0.207, "field along b": -1.34, "field along c": 0.452, "mean": -0.226}}, "PBEsol": {"equal_mean_free_paths": {"field along a": -0.045, "field along b": -0.971, "field along c": -0.63, "mean": -0.549}, "equal_relaxation_times": {"field along a": 0.409, "field along b": -1.13, "field along c": 0.706, "mean": -0.005}}, "LAK": {"equal_mean_free_paths": {"field along a": -0.267, "field along b": -1.62, "field along c": -0.796, "mean": -0.896}, "equal_relaxation_times": {"field along a": 0.251, "field along b": -1.35, "field along c": 0.522, "mean": -0.193}}, "HSE06": {"equal_mean_free_paths": {"field along a": -0.21, "field along b": -1.33, "field along c": -0.742, "mean": -0.761}, "equal_relaxation_times": {"field along a": -0.152, "field along b": -1.35, "field along c": 0.271, "mean": -0.411}}, "r²SCAN with spin–orbit coupling": {"equal_mean_free_paths": {"field along a": -0.347, "field along b": -2.72, "field along c": -1.25, "mean": -1.44}, "equal_relaxation_times": {"field along a": 0.085, "field along b": -1.89, "field along c": -1.08, "mean": -0.964}}}, "its_mean_for_equal_paths": {"sign": "All 5 methods with a value have it negative, though they share that assumption.", "range_across_methods_1e-10_m3_C": 0.891, "as_percent_of_their_mean_size": 98.0}, "from_that_mean": {"r²SCAN": {"sign": "as of electrons", "Hall_density_1e22_per_cm3": 6.96, "Hall_density_per_atom": 1.73, "Hall_mobility_for_each_nm_of_path_cm2_V_s": 0.554}, "PBEsol": {"sign": "as of electrons", "Hall_density_1e22_per_cm3": 11.4, "Hall_density_per_atom": 2.83, "Hall_mobility_for_each_nm_of_path_cm2_V_s": 0.339}, "LAK": {"sign": "as of electrons", "Hall_density_1e22_per_cm3": 6.97, "Hall_density_per_atom": 1.74, "Hall_mobility_for_each_nm_of_path_cm2_V_s": 0.55}, "HSE06": {"sign": "as of electrons", "Hall_density_1e22_per_cm3": 8.2, "Hall_density_per_atom": 2.04, "Hall_mobility_for_each_nm_of_path_cm2_V_s": 0.469}, "r²SCAN with spin–orbit coupling": {"sign": "as of electrons", "Hall_density_1e22_per_cm3": 4.34, "Hall_density_per_atom": 1.08, "Hall_mobility_for_each_nm_of_path_cm2_V_s": 0.857}}, "by_band_in_r²SCAN_for_equal_paths": {"about": "The bands near the Fermi level, upwards in energy, but for those with next to no part. Two that a screw axis sticks together on a face of the zone count as one.", "bands": [{"percent_of_the_conductivity": 51.7, "part_of_the_mean_Hall_coefficient_1e-10_m3_C": 1.16}, {"percent_of_the_conductivity": 48.3, "part_of_the_mean_Hall_coefficient_1e-10_m3_C": -2.05}]}, "magnetoresistance": {"about": "The rise of the resistivity in a field, in % and to no finer than 0.001, for equal paths. It depends only on the field times the path. A mean is over fields and currents along x, y and z. These values have no lab check. In r²SCAN the program warned that the magnetoresistance hadn't converged for some directions of the field.", "transverse_mean": {"r²SCAN": {"100 T nm": 0.9, "1000 T nm": 29.0}, "PBEsol": {"100 T nm": 0.93, "1000 T nm": 30.0}, "LAK": {"100 T nm": 0.89, "1000 T nm": 30.0}, "HSE06": {"100 T nm": 0.92, "1000 T nm": 29.0}, "r²SCAN with spin–orbit coupling": {"100 T nm": 0.75, "1000 T nm": 29.0}}, "longitudinal_mean": {"r²SCAN": {"100 T nm": 0.43, "1000 T nm": 12.0}, "PBEsol": {"100 T nm": 0.46, "1000 T nm": 13.0}, "LAK": {"100 T nm": 0.42, "1000 T nm": 12.0}, "HSE06": {"100 T nm": 0.46, "1000 T nm": 12.0}, "r²SCAN with spin–orbit coupling": {"100 T nm": 0.3, "1000 T nm": 9.0}}, "in_r²SCAN_at_100_T_nm": {"field along x": {"current along x": 0.41, "current along y": 0.39, "current along z": 0.41}, "field along y": {"current along x": 0.86, "current along y": 0.34, "current along z": 0.87}, "field along z": {"current along x": 1.6, "current along y": 1.3, "current along z": 0.52}}}, "Fermi_surface": {"r²SCAN": {"rho_lambda_1e-16_ohm_m2": {"along a": 13.2, "along b": 14.5, "along c": 24.6, "mean": 16.2}, "mean_speed_1e5_m_s": 7.19, "ballistic_conductance_1e15_S_m2": {"(001)": 0.315, "(100)": 0.502, "(010)": 0.493, "(110)": 0.517, "(101)": 0.496, "(011)": 0.464, "(111)": 0.504}}, "PBEsol": {"rho_lambda_1e-16_ohm_m2": {"along a": 13.3, "along b": 14.5, "along c": 23.9, "mean": 16.2}, "mean_speed_1e5_m_s": 6.88, "ballistic_conductance_1e15_S_m2": {"(001)": 0.321, "(100)": 0.499, "(010)": 0.492, "(110)": 0.513, "(101)": 0.493, "(011)": 0.467, "(111)": 0.502}}, "LAK": {"rho_lambda_1e-16_ohm_m2": {"along a": 13.4, "along b": 14.5, "along c": 24.6, "mean": 16.3}, "mean_speed_1e5_m_s": 7.19, "ballistic_conductance_1e15_S_m2": {"(001)": 0.316, "(100)": 0.494, "(010)": 0.492, "(110)": 0.512, "(101)": 0.488, "(011)": 0.463, "(111)": 0.499}}, "HSE06": {"rho_lambda_1e-16_ohm_m2": {"along a": 13.1, "along b": 15.1, "along c": 23.6, "mean": 16.2}, "mean_speed_1e5_m_s": 8.29, "ballistic_conductance_1e15_S_m2": {"(001)": 0.323, "(100)": 0.502, "(010)": 0.479, "(110)": 0.512, "(101)": 0.498, "(011)": 0.457, "(111)": 0.501}}, "r²SCAN with spin–orbit coupling": {"rho_lambda_1e-16_ohm_m2": {"along a": 13.6, "along b": 14.9, "along c": 26.0, "mean": 16.8}, "mean_speed_1e5_m_s": 6.56, "ballistic_conductance_1e15_S_m2": {"(001)": 0.301, "(100)": 0.486, "(010)": 0.478, "(110)": 0.501, "(101)": 0.479, "(011)": 0.448, "(111)": 0.487}}}, "at_0_K": {"Hall_coefficient_1e-10_m3_C": {"r²SCAN": {"equal_mean_free_paths": {"field along a": -0.222, "field along b": -1.27, "field along c": -0.76, "mean": -0.75}, "equal_relaxation_times": {"field along a": 0.187, "field along b": -1.37, "field along c": 0.437, "mean": -0.25}}}, "largest_change_of_a_component_with_finer_meshes_and_sheets_in_r²SCAN": {"equal_mean_free_paths": {"1e-10_m3_C": 0.008, "percent_of_the_largest_component": 0.7}, "equal_relaxation_times": {"1e-10_m3_C": 0.007, "percent_of_the_largest_component": 0.5}}}, "copper_calculated_likewise": {"Hall_coefficient_at_295_K_1e-10_m3_C": {"with_the_phonons'_scattering": {"r²SCAN": -0.399, "PBEsol": -0.389, "RPBE": -0.477}, "equal_mean_free_paths": {"r²SCAN": -0.357, "PBEsol": -0.358, "LAK": -0.35, "HSE06": -0.375}, "equal_relaxation_times": {"r²SCAN": -0.452, "PBEsol": -0.453, "LAK": -0.444, "HSE06": -0.472}}, "transverse_magnetoresistance_at_100_T_nm_percent": {"r²SCAN": 0.027, "PBEsol": 0.027, "LAK": 0.027, "HSE06": 0.028}}, "structure_in_r²SCAN": {"conventional_cell": {"lengths_A": [4.5453, 5.9723, 9.1717], "angles_deg": [90.0, 90.0, 90.0]}, "primitive_vectors_A": [[-2.2727, 2.9862, 4.5859], [2.2727, -2.9862, 4.5859], [2.2727, 2.9862, -4.5859]], "fractional_sites": [["Sr", 0.2995, 0.2995, 0.0], ["Sr", 0.7005, 0.7005, 0.0], ["Pt", 0.2728, 0.0, 0.2728], ["Pt", 0.7272, 0.0, 0.7272], ["Cd", 0.0, 0.5, 0.5]]}, "notes_on_the_results": {"doubts": ["For a field along at least one axis, the Hall coefficient's sign depends on the scattering."]}, "run_times": ["relaxation of the crystal in our DFT code, with no result as it ran out of memory: 631 s on 32 vCPUs (AMD EPYC).", "r²SCAN relaxation of the crystal, with a search for lower electronic states, in our DFT code (5 atoms): 80 s on one H100.", "r²SCAN Fermi sheets at 295 K, with their orbits in a magnetic field, in our DFT code (5 atoms): 642 s on 16 vCPUs (Intel Xeon).", "r²SCAN Fermi sheets at 0 K, with their orbits in a magnetic field, in our DFT code, 2 runs (5 atoms): 36 to 111 s each on 16 vCPUs (AMD EPYC, Intel Xeon).", "PBEsol Fermi sheets at 295 K, with their orbits in a magnetic field, in our DFT code (5 atoms): 435 s on 16 vCPUs (Intel Xeon).", "LAK Fermi sheets at 295 K, with their orbits in a magnetic field, in our DFT code (5 atoms): 351 s on 16 vCPUs (AMD EPYC 9755).", "HSE06 Fermi sheets at 295 K, with their orbits in a magnetic field, in our DFT code (5 atoms): 276 s on 16 vCPUs (AMD EPYC).", "r²SCAN with spin–orbit coupling Fermi sheets at 295 K, with their orbits in a magnetic field, in our DFT code (5 atoms): 417 s on 16 vCPUs (Intel Xeon)."]}